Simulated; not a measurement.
{"series": "H that leaves one passivated site, to end on a nearby anion (at H146, a dangling bond on N, backed by two Si) in a stack of nitrided SiO₂ on Si(001), by the charge", "what_changes": "the charge", "about": "These values are gathered from the members' own records, and the series may have further members that aren't given here. A pair of members is compared in the methods that have both. The methods disagree on it if two put it in opposite orders, each by more than any stated margin, and it's otherwise too close to tell if one is within that margin. Signs are counted likewise. A percentage is null where the mean size is within the margin. Agreement between methods doesn't show that they're right.", "quantities": [{"quantity": "the barrier from the start, in eV", "methods_and_checks": ["Plane-wave PAW DFT, with waves that fade out about a cutoff of 510 eV and end at 561, the one k-point (¼, ¼, ¼) and 0.01 eV of Gaussian smearing. A learned potential proposed each route, and r²SCAN and HSE06 each relaxed its ends and its elastic band, unless a member's note says otherwise. The other hybrids are single points on HSE06's path, and the other functionals on r²SCAN's. Each member has its own lowest route, so the partner atoms can differ, as well as what the series changes. A route has a start and an end. Each is this route's own local minimum, with the reactants or the products side by side, and their lowest form can lie well under it. Against 10 measured activation energies of H₂'s reaction with dangling bonds and of the H's loss, with zero-point terms, HSE06 was 0.35 eV off on average (16% of their size). That missed our marks, but beat predicting no change between like cases. The others' mean misses were: HISS 0.36 eV (17%), r²SCAN 0.39 eV (18%). At the Si and Ge of a channel, its barriers counted from H₂ in the gas were on average 0.33 eV too low (21%), and its energies to free an H atom 0.48 eV too high (18%). Some of the measured barriers count from H₂ dissolved in the oxide, which could move that first error by 0.1 eV (6%) either way. Those are all in Si, SiGe, SiC or SiO₂, and no other material's, passivant's or step's energy was checked."], "members": [{"member": "no added charge", "note": "It breaks N145–H263. It forms O193–H263.", "HSE06": 3.12, "HISS": 3.34, "r²SCAN": 3.09, "RPBE": 2.95}, {"member": "+1", "note": "It breaks N145–H263. It forms O193–H263. The hybrids' values are single points on r²SCAN's path. In HSE06, HISS and r²SCAN throughout the step a carrier stays in the stack's own bands, or on atoms further from the site, so the reacting atoms have another charge than the cell's, and the energies have no correction.", "HSE06": 3.17, "HISS": 3.38, "r²SCAN": 3.13}], "agreement": {"margin": 0.05, "all methods": {"on_each_member's_sign": {"agree": 2, "disagree": 0}, "on_each_pair's_order": {"agree": 0, "disagree": 0, "too_close_to_tell": 1}}, "HISS against HSE06": {"on_each_member's_sign": {"agree": 2, "disagree": 0}, "on_each_pair's_order": {"agree": 0, "disagree": 0, "too_close_to_tell": 1}, "mean_difference": 0.215, "mean_absolute_difference_as_percent_of_the_mean_size": 6.8, "mean_absolute_difference_in_changes_between_members_as_percent_of_their_mean_size": null}, "r²SCAN against HSE06": {"on_each_member's_sign": {"agree": 2, "disagree": 0}, "on_each_pair's_order": {"agree": 0, "disagree": 0, "too_close_to_tell": 1}, "mean_difference": -0.035, "mean_absolute_difference_as_percent_of_the_mean_size": 1.1, "mean_absolute_difference_in_changes_between_members_as_percent_of_their_mean_size": null}}}, {"quantity": "the reverse barrier, in eV", "methods_and_checks": ["Plane-wave PAW DFT, with waves that fade out about a cutoff of 510 eV and end at 561, the one k-point (¼, ¼, ¼) and 0.01 eV of Gaussian smearing. A learned potential proposed each route, and r²SCAN and HSE06 each relaxed its ends and its elastic band, unless a member's note says otherwise. The other hybrids are single points on HSE06's path, and the other functionals on r²SCAN's. Each member has its own lowest route, so the partner atoms can differ, as well as what the series changes. A route has a start and an end. Each is this route's own local minimum, with the reactants or the products side by side, and their lowest form can lie well under it. Against 10 measured activation energies of H₂'s reaction with dangling bonds and of the H's loss, with zero-point terms, HSE06 was 0.35 eV off on average (16% of their size). That missed our marks, but beat predicting no change between like cases. The others' mean misses were: HISS 0.36 eV (17%), r²SCAN 0.39 eV (18%). At the Si and Ge of a channel, its barriers counted from H₂ in the gas were on average 0.33 eV too low (21%), and its energies to free an H atom 0.48 eV too high (18%). Some of the measured barriers count from H₂ dissolved in the oxide, which could move that first error by 0.1 eV (6%) either way. Those are all in Si, SiGe, SiC or SiO₂, and no other material's, passivant's or step's energy was checked."], "members": [{"member": "no added charge", "note": "It breaks N145–H263. It forms O193–H263.", "HSE06": 0.65, "HISS": 0.7, "r²SCAN": 0.64, "RPBE": 0.65}, {"member": "+1", "note": "It breaks N145–H263. It forms O193–H263. The hybrids' values are single points on r²SCAN's path. In HSE06, HISS and r²SCAN throughout the step a carrier stays in the stack's own bands, or on atoms further from the site, so the reacting atoms have another charge than the cell's, and the energies have no correction.", "HSE06": 0.65, "HISS": 0.69, "r²SCAN": 0.65}], "agreement": {"margin": 0.05, "all methods": {"on_each_member's_sign": {"agree": 2, "disagree": 0}, "on_each_pair's_order": {"agree": 0, "disagree": 0, "too_close_to_tell": 1}}, "HISS against HSE06": {"on_each_member's_sign": {"agree": 2, "disagree": 0}, "on_each_pair's_order": {"agree": 0, "disagree": 0, "too_close_to_tell": 1}, "mean_difference": 0.045, "mean_absolute_difference_as_percent_of_the_mean_size": 6.9, "mean_absolute_difference_in_changes_between_members_as_percent_of_their_mean_size": null}, "r²SCAN against HSE06": {"on_each_member's_sign": {"agree": 2, "disagree": 0}, "on_each_pair's_order": {"agree": 0, "disagree": 0, "too_close_to_tell": 1}, "mean_difference": -0.005, "mean_absolute_difference_as_percent_of_the_mean_size": 0.8, "mean_absolute_difference_in_changes_between_members_as_percent_of_their_mean_size": null}}}, {"quantity": "the reaction energy, in eV", "methods_and_checks": ["Plane-wave PAW DFT, with waves that fade out about a cutoff of 510 eV and end at 561, the one k-point (¼, ¼, ¼) and 0.01 eV of Gaussian smearing. A learned potential proposed each route, and r²SCAN and HSE06 each relaxed its ends and its elastic band, unless a member's note says otherwise. The other hybrids are single points on HSE06's path, and the other functionals on r²SCAN's. Each member has its own lowest route, so the partner atoms can differ, as well as what the series changes. A route has a start and an end. Each is this route's own local minimum, with the reactants or the products side by side, and their lowest form can lie well under it. Against 10 measured activation energies of H₂'s reaction with dangling bonds and of the H's loss, with zero-point terms, HSE06 was 0.35 eV off on average (16% of their size). That missed our marks, but beat predicting no change between like cases. The others' mean misses were: HISS 0.36 eV (17%), r²SCAN 0.39 eV (18%). At the Si and Ge of a channel, its barriers counted from H₂ in the gas were on average 0.33 eV too low (21%), and its energies to free an H atom 0.48 eV too high (18%). Some of the measured barriers count from H₂ dissolved in the oxide, which could move that first error by 0.1 eV (6%) either way. Those are all in Si, SiGe, SiC or SiO₂, and no other material's, passivant's or step's energy was checked."], "members": [{"member": "no added charge", "note": "It breaks N145–H263. It forms O193–H263.", "HSE06": 2.48, "HISS": 2.64, "r²SCAN": 2.44, "RPBE": 2.3}, {"member": "+1", "note": "It breaks N145–H263. It forms O193–H263. The hybrids' values are single points on r²SCAN's path. In HSE06, HISS and r²SCAN throughout the step a carrier stays in the stack's own bands, or on atoms further from the site, so the reacting atoms have another charge than the cell's, and the energies have no correction.", "HSE06": 2.52, "HISS": 2.68, "r²SCAN": 2.48}], "agreement": {"margin": 0.05, "all methods": {"on_each_member's_sign": {"agree": 2, "disagree": 0}, "on_each_pair's_order": {"agree": 0, "disagree": 0, "too_close_to_tell": 1}}, "HISS against HSE06": {"on_each_member's_sign": {"agree": 2, "disagree": 0}, "on_each_pair's_order": {"agree": 0, "disagree": 0, "too_close_to_tell": 1}, "mean_difference": 0.16, "mean_absolute_difference_as_percent_of_the_mean_size": 6.4, "mean_absolute_difference_in_changes_between_members_as_percent_of_their_mean_size": null}, "r²SCAN against HSE06": {"on_each_member's_sign": {"agree": 2, "disagree": 0}, "on_each_pair's_order": {"agree": 0, "disagree": 0, "too_close_to_tell": 1}, "mean_difference": -0.04, "mean_absolute_difference_as_percent_of_the_mean_size": 1.6, "mean_absolute_difference_in_changes_between_members_as_percent_of_their_mean_size": null}}}]}